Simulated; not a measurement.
{"formula": "Ag2PF6", "space_group": "C2/c", "property": "Bader charges", "method": {"name": "r²SCAN, with Bader's analysis of the density", "program": "our DFT code", "known_error": "In our tests on over 100 crystals, our DFT code's and VASP's mean charges of an element differed by 0.01 e in the median, and by about 0.3 e at most, in perchlorates, where our DFT code's match a calculation with all the electrons."}, "notes": ["A Bader charge is not an oxidation state: in a salt it's usually smaller, and in an alloy it also counts how the atoms share the space.", "Our own script averages the atoms' charges, and gives any maximum of the density on a bond between two like atoms of a non-metal or metalloid to those atoms.", "Electrons between the atoms, as in an electride, count as an atom's unless the density has a maximum there.", "The remaining notes are on the crystal's structure and ground state.", "r²SCAN puts Cu's and Ag's filled d levels too high, so such a compound's gap is typically 1 to 2 eV too narrow, and can close."], "structure": {"cell": {"a": 8.18, "b": 13.749, "c": 4.376, "beta": 99.16}, "sites": [["Ag", "8f", 0.1183, 0.0686, 0.0396], ["P", "4e", 0, 0.6678, 0.25], ["F", "8f", 0.079, 0.2484, 0.9879], ["F", "8f", 0.0839, 0.4148, 0.9888], ["F", "8f", 0.1648, 0.334, 0.5901]], "relaxed_in": "r²SCAN", "starting_structure": "a calculated one from the Alexandria database"}, "values": {"mean_charges_e": {"Ag": 0.43, "P": 4.0, "F": -0.81}, "mean_basin_volumes_Å3": {"Ag": 21.1, "P": 2.1, "F": 12.9}}, "ground_state": {"method": "r²SCAN", "program": "our DFT code", "energy_above_hull_meV_per_atom": 38, "magnetic_order": "none"}, "run_times": {"this_property": ["Our DFT code, r²SCAN single point with Bader charges (18 atoms, 175 k-points): 16 s on 16 vCPUs (AMD EPYC)."]}}